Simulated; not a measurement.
{"formula": "Sr3PbF8", "space_group": "I4/mmm", "property": "relaxed structure and formation energy", "method": {"name": "r²SCAN", "program": "dft", "known_error": "On oxides and halides in our tests, it missed measured formation enthalpies by 0.07 eV per atom and volumes by 1% on average. Its competing phases and elements may have used any of our builds. Put on one zero, their energies agreed within 0.13 meV per atom in nine of ten, but about one magnetic run in fifty ended in another state."}, "notes": ["A learned potential took the relaxation's first steps, and DFT finished it. No distortion of lower symmetry was looked for, except any that an order of spins or orbitals brings, so the crystal may be unstable against one.", "The values with spin–orbit coupling rest on a further run, with no atom moved. All the others leave it out. In our tests on four compounds of Pb, formation energies lay 0.12 eV per atom below measured enthalpies on average without the coupling, and 0.03 below with it.", "The hull is built from a list of measured and predicted phases of these elements, in the same method. Most of those were relaxed by a learned potential and then loosely by DFT, which in a few left the potential's cell as it was.", "Without spin–orbit coupling, which lowers free atoms of Tl, Pb, Bi and Po, the cohesive energy is too high.", "A label such as Sr1 counts that element's sites, in the structure's order.", "The formation energy is relative to fcc Sr (ferromagnetic in r²SCAN, unlike the real metal; the moments lower that metal by about 8 meV per Sr atom), fcc Pb and F₂ molecules.", "Our list of phases has no other structure of this formula, so none was compared.", "Without spin–orbit coupling, the gap in r²SCAN of a halide of Tl or Pb is typically about 10% too narrow.", "With spin–orbit coupling a gap in r²SCAN is usually too narrow, so it needn't be nearer the real one than the gap without."], "structure": {"cell": {"a": 5.824, "c": 11.646}, "sites": [["Sr", "2a", 0, 0, 0], ["Sr", "4d", 0, 0.5, 0.25], ["Pb", "2b", 0, 0, 0.5], ["F", "16m", 0.247, 0.247, 0.1264]], "relaxed_in": "r²SCAN", "before_relaxation": {"source": "a calculated one, made by putting other elements into a structure from the Materials Project or the Crystallography Open Database and relaxing it with the learned potential PET-OMat", "space_group": "I4/mmm", "cell": {"a": 5.898, "c": 11.791}, "sites": [["Sr", "2a", 0, 0, 0], ["Sr", "4d", 0, 0.5, 0.25], ["Pb", "2b", 0, 0, 0.5], ["F", "16m", 0.2472, 0.2472, 0.1263]]}}, "values": {"formation_energy_eV_per_atom": -3.821, "energy_above_hull_meV_per_atom": 0, "cohesive_energy_eV_per_atom": 5.09, "band_gap_eV": 5.81, "gap_is_direct": false, "least_direct_gap_eV": 6.13, "density_g_per_cm3": 5.23, "volume_Å3_per_atom": 16.46, "magnetic_order": "none", "formation_energy_with_spin_orbit_eV_per_atom": -3.789, "band_gap_with_spin_orbit_eV": 5.22, "least_direct_gap_with_spin_orbit_eV": 5.4, "dimensions_of_bonding": 3, "is_polar": false, "nearest_neighbours_Å": {"Sr–F": 2.51, "Pb–F": 2.55}, "neighbours": {"Sr1": "8 F at 2.51 Å [SrF₈ cube]", "Sr2": "8 F at 2.51 Å [SrF₈ cube]", "Pb": "8 F at 2.55 Å [PbF₈ cube]", "F": "3 Sr at 2.51 Å and 1 Pb at 2.55 Å"}, "lowest_mixture_of_other_formulas": [{"formula": "Sr2PbF6", "space_group": "Immm", "share_of_atoms": 0.75, "formation_energy_eV_per_atom": -3.681, "structure_is_from": "Alexandria"}, {"formula": "SrF2", "space_group": "Fm-3m", "share_of_atoms": 0.25, "formation_energy_eV_per_atom": -4.24, "structure_is_from": "the Materials Project"}], "energy_above_that_mixture_meV_per_atom": 0}, "notes_on_the_results": {"notes": ["Through its 8 F, each Sr shares edges with 8 Sr and 4 Pb. Through its 8 F, Pb shares edges with 12 Sr.", "No moments survive from a start with parallel spins.", "The band gap is indirect, from the zone-boundary point k = (0.5, 0.5, 0.5) to the zone-boundary point k = (0, 0, 1). The least direct gap lies at the zone-boundary point k = (0.5, 0, 0.5). Here k is in the reciprocal axes of the conventional cell."]}, "run_times": {"relaxation_and_ground_state": ["The learned potential PET-MAD, first guess at the structure, which DFT may not use (12 atoms): 13 s on 4 vCPUs (AMD EPYC).", "r²SCAN single point, 2 runs (12 atoms): 9 s (75 k-points, spin-polarised) and 10 s (32 k-points) on 4 vCPUs.", "r²SCAN relaxation (12 atoms, 75 k-points, 5 steps): 11 s on 4 vCPUs (AMD EPYC).", "r²SCAN relaxation (12 atoms, 200 k-points, 2 steps): 6 s on 16 vCPUs (AMD EPYC).", "r²SCAN single point with band energies, 2 runs (12 atoms, 75 k-points): 12 s (bands at 50 k-points) and 12 s (bands at 49 k-points) on 4 vCPUs.", "r²SCAN+SOC single point with band energies (12 atoms, 32 k-points, bands at 10 k-points): 28 s on 4 vCPUs (Intel Xeon).", "r²SCAN+SOC single point with band energies (12 atoms, 32 k-points, with a search for the band edges over many further k-points): 10 s on 16 vCPUs (AMD EPYC).", "Together these used 11 vCPU-minutes."]}}